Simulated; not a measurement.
{"formula": "Pb2O3", "space_group": "R-3", "property": "Seebeck coefficient against doping and temperature", "of": {"carriers": "holes"}, "method": {"name": "Boltzmann equation at a constant relaxation time, on r²SCAN's bands with spin–orbit coupling", "program": "The DFT code and BoltzTraP2 26.3.1", "known_error": "In our only tests with gaps over 1 eV in r²SCAN, on three oxides and TiCoSb, whose gaps reach 2.2 eV, it fell short of all 14 measured coefficients, typically by a third."}, "notes": ["BoltzTraP2 interpolated the bands from 279 k-points that symmetry leaves distinct, and misses further points near the edges by about 1 meV.", "Each mass is that of one parabolic band with as many holes and the same conductivity or Seebeck coefficient.", "The values without an axis are for grains of all orientations side by side.", "While one sign of carrier conducts, the coefficient depends on how the relaxation time changes with energy, and not on its length. The second set of values has scattering in proportion to the density of states, which in doped crystals missed measurements by more, nearly always falling short, and sometimes had the wrong sign.", "The highest power factor is sought among the dopings of 10¹⁷ to 10²¹ per cm³ that give the coefficient the carriers' own sign, and leave the Fermi level within 0.5 eV of the gap.", "Doping only moves the Fermi level in the static crystal's bands, which is crude at 10²¹ per cm³. Phonon drag and polarons are left out, and whether the crystal can be so doped or so heated isn't calculated.", "The remaining notes are on the crystal's structure and ground state.", "The gap in r²SCAN is typically 20 to 30% too narrow, by our tests."], "caution": "The crystal's structure or ground state is in some doubt; see the notes after the results.", "values": {"net_doping_per_cm3": [1e+18, 1e+19, 1e+20, 1e+21], "seebeck_coefficient_microvolt_per_K": {"300 K": [675, 476, 279, 92], "600 K": [735, 536, 338, 142], "900 K": [766, 568, 369, 171]}, "seebeck_coefficient_with_scattering_by_density_of_states_microvolt_per_K": {"300 K": [660, 461, 264, 79], "600 K": [715, 517, 318, 119], "900 K": [746, 548, 349, 150]}, "seebeck_coefficient_by_axis_microvolt_per_K": {"a": {"300 K": [674, 476, 278, 92], "600 K": [734, 535, 337, 140], "900 K": [764, 566, 368, 169]}, "c": {"300 K": [677, 479, 281, 95], "600 K": [740, 542, 344, 149], "900 K": [774, 575, 377, 180]}}, "conductivity_over_relaxation_time_1e18_per_ohm_m_s": {"300 K": [0.021, 0.21, 2.1, 19], "600 K": [0.019, 0.19, 1.8, 17], "900 K": [0.016, 0.16, 1.6, 14]}, "conductivity_over_relaxation_time_by_axis_1e18_per_ohm_m_s": {"a": {"300 K": [0.026, 0.26, 2.6, 24], "600 K": [0.023, 0.23, 2.3, 21], "900 K": [0.02, 0.2, 1.9, 18]}, "c": {"300 K": [0.01, 0.1, 1.0, 9.7], "600 K": [0.0094, 0.094, 0.93, 8.8], "900 K": [0.0082, 0.082, 0.82, 7.6]}}, "fermi_level_below_the_valence_band_top_eV": {"300 K": [-0.15, -0.09, -0.03, 0.07], "600 K": [-0.34, -0.22, -0.1, 0.05], "900 K": [-0.55, -0.37, -0.19, 0.01]}, "conductivity_mass_in_electron_masses": {"300 K": [1.3, 1.3, 1.4, 1.5], "600 K": [1.5, 1.5, 1.5, 1.7], "900 K": [1.8, 1.8, 1.8, 2.0]}, "seebeck_mass_in_electron_masses": {"300 K": [4.1, 4.1, 4.0, 3.3], "600 K": [3.2, 3.2, 3.2, 2.8], "900 K": [2.8, 2.7, 2.7, 2.5]}, "highest_power_factor_over_relaxation_time_1e10_W_per_m_K2_s": {"300 K": 21, "600 K": 36, "900 K": 42}, "doping_at_that_power_factor_per_cm3": {"300 K": 4e+20, "600 K": 6e+20, "900 K": 8e+20}, "seebeck_coefficient_at_that_power_factor_microvolt_per_K": {"300 K": 169, "600 K": 180, "900 K": 187}, "gap_of_these_bands_eV": 1.98}, "structure": {"cell": {"a": 5.693, "c": 19.052}, "sites": [["Pb", "6c", 0, 0, 0.1173], ["Pb", "6c", 0, 0, 0.3356], ["O", "18f", 0.0042, 0.3578, 0.938]], "relaxed_in": "r²SCAN", "starting_structure": "a calculated one from the Open Quantum Materials Database"}, "ground_state": {"method": "r²SCAN", "program": "dft", "energy_above_hull_meV_per_atom": 30, "magnetic_order": "none"}, "notes_on_the_results": {"notes": ["The bands have a gap of 1.98 eV, against a gap of 2.04 eV without spin–orbit coupling.", "Within 0.3 eV of their top, the valence bands have maxima at a point near k = (0.61, −0.36, 0.93) (2 valleys) and at the zone-boundary point k = (0, 0.5, 1) (3 valleys, 0.30 eV lower). Here k is in the reciprocal axes of the conventional cell. Valleys with a barrier of under 15 meV between them count as one.", "The remaining notes are on the crystal's structure and ground state.", "Another structure of this formula, one from the Materials Project in space group P2_1/c, lies 21 meV per atom below the crystal."]}, "run_times": {"this_property": ["r²SCAN+SOC single point with band energies, 3 runs (10 atoms, 4×4×4 k-mesh): from 11 s (bands at 49 k-points) to 41 s (bands at 227 k-points) on 16 vCPUs (AMD EPYC), summing to 65 s.", "BoltzTraP2, band interpolation and Boltzmann transport (10 atoms, 7 bands, 279 irreducible k-points): 6 s on 4 vCPUs (AMD EPYC).", "BoltzTraP2, band interpolation and search for valleys (10 atoms, 7 bands, 279 irreducible k-points): 2 s on 4 vCPUs (AMD EPYC).", "Together these used 18 vCPU-minutes."]}}